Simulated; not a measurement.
{"material": "monolayer phosphorene on IrTe₂", "family": "contacts to monolayer semiconductors", "design": {"channel": "phosphorene", "contact": "IrTe2", "face": null}, "system": "monolayer phosphorene on IrTe₂", "channel": "phosphorene", "contact": "IrTe₂", "contact_structure": "1T", "contact_face": "(0001)", "method": "One unstrained sheet on a slab of the contact, relaxed in r²SCAN+rVV10 by our DFT code, with 0.1 eV of Gaussian smearing, from a structure that the learned potential PET-MAD had chosen and relaxed. The free sheet's HSE06 band edges, with spin–orbit shifts from r²SCAN in VASP, are placed by the electrostatic potential at the sheet's innermost atoms. The values are the cells' weighted mean.", "check_against_measurements": {"summary": "Against published spectra of 18 monolayers on clean conductors (such as those of Bruix et al.), hole barriers were 0.20 eV off (root mean square, and 0.64 at worst), and the change from one channel to another 0.13 eV off, while three monolayer transistors' electron barriers (Xing et al. and Liu et al.) were 0.16 to 0.63 eV under the calculated ones. The change from one contact to another is much less sure: in those spectra it was 0.23 eV off, no better than predicting no change (0.20), and in devices, mostly of thicker flakes that were calculated as one sheet, it was 0.34 eV off against 0.42, a gain that rests on one laboratory's series, with only 5 of 14 large calculated changes measured at half their size or more. One more measured contact gave no result, as its relaxation didn't settle. A later comparison, with one spectrum each of MoSSe, WSSe, PtTe₂, phosphorene, arsenene and PbI₂ (such as that of Sakano et al.), was worse: their hole barriers were 0.38 eV off (0.73 for phosphorene), and a change of channel 0.41 eV, against 0.73 for predicting none. Beyond those, only the dichalcogenides of Mo and W, PtSe₂, InSe and GaSe were compared. The other properties, the metallic compounds and most of the other contacts weren't.", "properties": {"electron barrier": {"bar": "missed, with an error of 0.23 eV in a change of contact in spectra, against 0.20 for predicting no change, though it met the bar in devices and, over all the spectra, for a change of channel", "least_change_taken_as_resolved": "0.45 eV"}, "hole barrier": {"bar": "missed, with an error of 0.23 eV in a change of contact in spectra, against 0.20 for predicting no change, though it met the bar in devices and, over all the spectra, for a change of channel", "least_change_taken_as_resolved": "0.45 eV"}}, "failed": {"a barrier's change between two contacts, against spectra": "an error in a change of 0.23 eV, against a bar of 0.40 and 0.20 for predicting no change, though it beat that against devices"}}, "limits": "This is an ideal, clean and static contact to an undoped sheet, unlike a metal that is evaporated straight onto one. The free sheet's edges are moved rigidly, which leaves out the contact's screening of the gap and the mixing of their states. Barriers read from transistors can be far lower. Only pure Fe, Co and Ni have spin, and no charge density wave is looked for. The sheet can shift one thin slab's work function by up to about 0.3 eV.", "definitions": "The electron barrier is the sheet's conduction edge less the Fermi level, and the hole barrier the Fermi level less its valence edge. The spacing is between the two facing planes of atoms. The work of separation parts the two without letting either relax.", "free_sheet": {"structure": "black phosphorus", "lattice_A": [3.287, 4.587], "ionisation_energy_eV": 5.432, "electron_affinity_eV": 3.915}, "values": {"electron_barrier_eV": 1.069, "hole_barrier_eV": 0.448, "work_function_of_slab_underside_eV": 5.091, "vacuum_level_change_on_adding_sheet_eV": -0.055, "rigid_work_of_separation_J_per_m2": 0.335, "spacing_between_outer_planes_A": 3.424}, "cells": [{"contact_thickness": "2 layers", "contact_strains": [0.0342, -0.0373], "area_A2": 120.59, "weight": 1, "values": {"electron_barrier_eV": 1.069, "hole_barrier_eV": 0.448, "work_function_of_slab_underside_eV": 5.091, "vacuum_level_change_on_adding_sheet_eV": -0.055, "rigid_work_of_separation_J_per_m2": 0.335, "spacing_between_outer_planes_A": 3.424}, "largest_force_eV_per_A": 0.019, "structure_from_learned_potential": {"cell_A": [[-6.573, 0.0, 0.0], [-3.287, -18.346, 0.0], [0.0, 0.0, 27.644]], "symbols": ["P", "P", "P", "P", "P", "P", "P", "P", "P", "P", "P", "P", "P", "P", "P", "P", "P", "P", "P", "P", "P", "P", "P", "P", "P", "P", "P", "P", "P", "P", "P", "P", "Te", "Te", "Te", "Te", "Te", "Te", "Te", "Te", "Te", "Ir", "Ir", "Ir", "Ir", "Ir", "Ir", "Ir", "Ir", "Ir", "Te", "Te", "Te", "Te", "Te", "Te", "Te", "Te", "Te", "Te", "Te", "Te", "Te", "Te", "Te", "Te", "Te", "Te", "Ir", "Ir", "Ir", "Ir", "Ir", "Ir", "Ir", "Ir", "Ir", "Te", "Te", "Te", "Te", "Te", "Te", "Te", "Te", "Te"], "positions_A": [[-12.39, -20.478, 20.621], [-10.741, -19.026, 20.619], [-10.754, -18.206, 18.532], [-12.38, -16.714, 18.56], [-12.392, -15.888, 20.644], [-10.742, -14.437, 20.612], [-10.762, -13.609, 18.528], [-12.389, -12.115, 18.549], [-12.39, -11.305, 20.64], [-10.744, -9.85, 20.594], [-10.758, -9.016, 18.511], [-12.393, -7.532, 18.529], [-9.097, -20.49, 20.596], [-7.462, -19.021, 20.579], [-7.452, -18.186, 18.496], [-9.107, -16.731, 18.492], [-9.1, -15.902, 20.578], [-7.466, -14.431, 20.583], [-7.451, -13.606, 18.496], [-9.106, -12.153, 18.495], [-9.104, -11.313, 20.577], [-7.465, -9.848, 20.601], [-7.451, -9.03, 18.513], [-9.098, -7.567, 18.512], [-9.104, -6.724, 20.592], [-7.459, -5.266, 20.612], [-7.456, -4.451, 18.524], [-9.09, -2.97, 18.54], [-5.812, -6.725, 20.622], [-4.171, -5.262, 20.584], [-4.172, -4.425, 18.502], [-5.819, -2.958, 18.505], [-6.362, -4.013, 15.213], [-3.09, -1.979, 15.208], [0.219, 0.07, 15.21], [-6.364, -8.108, 15.214], [-3.077, -6.054, 15.22], [-6.366, -12.196, 15.205], [-3.059, -10.137, 15.225], [-6.374, -16.262, 15.201], [-3.057, -14.208, 15.214], [-5.328, -6.065, 13.844], [-2.047, -4.016, 13.835], [-5.337, -1.98, 13.823], [-5.313, -10.148, 13.851], [-2.05, -8.091, 13.835], [-5.312, -14.224, 13.836], [-8.62, -12.169, 13.818], [-5.323, -18.293, 13.829], [-8.622, -16.247, 13.81], [-4.295, -4.022, 12.457], [-1.01, -1.977, 12.435], [-4.288, 0.057, 12.447], [-4.295, -8.099, 12.458], [-7.578, -6.05, 12.449], [-4.293, -12.174, 12.444], [-7.566, -10.124, 12.453], [-4.294, -16.251, 12.431], [-7.566, -14.207, 12.446], [-6.573, -4.077, 9.788], [-3.287, -2.038, 9.788], [0.0, 0.0, 9.788], [-6.573, -8.154, 9.788], [-3.287, -6.115, 9.788], [-6.573, -12.231, 9.788], [-3.287, -10.192, 9.788], [-6.573, -16.308, 9.788], [-3.287, -14.269, 9.788], [-5.478, -6.115, 8.42], [-2.191, -4.077, 8.42], [-5.478, -2.038, 8.42], [-5.478, -10.192, 8.42], [-2.191, -8.154, 8.42], [-5.478, -14.269, 8.42], [-8.764, -12.231, 8.42], [-5.478, -18.346, 8.42], [-8.764, -16.308, 8.42], [-4.382, -4.077, 7.0], [-1.096, -2.038, 7.0], [-4.382, 0.0, 7.0], [-4.382, -8.154, 7.0], [-7.669, -6.115, 7.0], [-4.382, -12.231, 7.0], [-7.669, -10.192, 7.0], [-4.382, -16.308, 7.0], [-7.669, -14.269, 7.0]]}, "structure_after_dft": {"cell_A": [[-6.573, 0.0, 0.0], [-3.287, -18.346, 0.0], [0.0, 0.0, 27.644]], "symbols": ["P", "P", "P", "P", "P", "P", "P", "P", "P", "P", "P", "P", "P", "P", "P", "P", "P", "P", "P", "P", "P", "P", "P", "P", "P", "P", "P", "P", "P", "P", "P", "P", "Te", "Te", "Te", "Te", "Te", "Te", "Te", "Te", "Te", "Ir", "Ir", "Ir", "Ir", "Ir", "Ir", "Ir", "Ir", "Ir", "Te", "Te", "Te", "Te", "Te", "Te", "Te", "Te", "Te", "Te", "Te", "Te", "Te", "Te", "Te", "Te", "Te", "Te", "Ir", "Ir", "Ir", "Ir", "Ir", "Ir", "Ir", "Ir", "Ir", "Te", "Te", "Te", "Te", "Te", "Te", "Te", "Te", "Te"], "positions_A": [[-12.389, -20.477, 20.699], [-10.737, -19.015, 20.699], [-10.754, -18.202, 18.596], [-12.376, -16.707, 18.618], [-12.39, -15.889, 20.716], [-10.737, -14.427, 20.689], [-10.759, -13.604, 18.588], [-12.382, -12.108, 18.61], [-12.389, -11.309, 20.715], [-10.74, -9.842, 20.677], [-10.754, -9.012, 18.577], [-12.389, -7.524, 18.594], [-9.096, -20.489, 20.675], [-7.46, -19.011, 20.657], [-7.447, -18.186, 18.552], [-9.108, -16.719, 18.553], [-9.096, -15.897, 20.657], [-7.461, -14.419, 20.66], [-7.444, -13.604, 18.553], [-9.103, -12.138, 18.558], [-9.098, -11.309, 20.659], [-7.459, -9.836, 20.679], [-7.448, -9.028, 18.571], [-9.095, -7.554, 18.581], [-9.1, -6.72, 20.679], [-7.454, -5.253, 20.696], [-7.457, -4.448, 18.589], [-9.088, -2.962, 18.604], [-5.812, -6.728, 20.702], [-4.171, -5.254, 20.664], [-4.171, -4.425, 18.562], [-5.821, -2.949, 18.568], [-6.339, -4.065, 15.156], [-3.06, -2.008, 15.141], [0.242, 0.01, 15.163], [-6.344, -8.148, 15.147], [-3.059, -6.087, 15.175], [-6.343, -12.228, 15.131], [-3.052, -10.18, 15.189], [-6.343, -16.292, 15.123], [-3.045, -14.266, 15.176], [-5.309, -6.109, 13.79], [-2.028, -4.055, 13.789], [-5.321, -2.032, 13.779], [-5.296, -10.184, 13.787], [-2.046, -8.136, 13.804], [-5.289, -14.254, 13.771], [-8.619, -12.221, 13.795], [-5.294, -18.325, 13.769], [-8.613, -16.302, 13.778], [-4.289, -4.074, 12.413], [-1.005, -2.025, 12.392], [-4.284, 0.005, 12.414], [-4.292, -8.145, 12.406], [-7.581, -6.103, 12.422], [-4.288, -12.214, 12.388], [-7.578, -10.177, 12.434], [-4.286, -16.289, 12.377], [-7.572, -14.257, 12.423], [-6.573, -4.077, 9.754], [-3.287, -2.038, 9.754], [0.0, 0.0, 9.754], [-6.573, -8.154, 9.754], [-3.287, -6.115, 9.754], [-6.573, -12.231, 9.754], [-3.287, -10.192, 9.754], [-6.573, -16.308, 9.754], [-3.287, -14.269, 9.754], [-5.478, -6.115, 8.381], [-2.191, -4.077, 8.381], [-5.478, -2.038, 8.381], [-5.478, -10.192, 8.381], [-2.191, -8.154, 8.381], [-5.478, -14.269, 8.381], [-8.764, -12.231, 8.381], [-5.478, -18.346, 8.381], [-8.764, -16.308, 8.381], [-4.382, -4.077, 6.98], [-1.096, -2.038, 6.98], [-4.382, 0.0, 6.98], [-4.382, -8.154, 6.98], [-7.669, -6.115, 6.98], [-4.382, -12.231, 6.98], [-7.669, -10.192, 6.98], [-4.382, -16.308, 6.98], [-7.669, -14.269, 6.98]]}}], "run_times": ["starting structure from the learned potential PET-MAD (86 atoms): 28 s on 16 vCPUs (AMD EPYC).", "r²SCAN+rVV10 relaxation in our DFT code (86 atoms): 843 s on 16 vCPUs (AMD EPYC).", "r²SCAN+rVV10 single point in our DFT code (86 atoms): 95 s on 60 vCPUs (AMD EPYC).", "r²SCAN+rVV10 single points on the whole and its two parts in our DFT code (86 atoms): 182 s on 16 vCPUs (AMD EPYC)."]}